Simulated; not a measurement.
{"formula": "Cu2MgSiSeS3", "space_group": "Cm", "property": "Pockels effect", "method": {"name": "r²SCAN perturbation theory for χ⁽²⁾, the Raman tensors, the Born charges and the vibrations at Γ, in a clamped cell at 0 K and at low optical frequency", "program": "The DFT code for χ⁽²⁾, the Raman tensors and the refractive indices for the vibrations, the Born charges and the clamped permittivity for the crystal's structure, with our own scripts for combining those by Veithen, Gonze and Ghosez's formula", "known_error": "In our tests on ten bulk crystals with gaps over 1.5 eV in r²SCAN, a main entry was typically 16% from the measured one and 0.6 to 1.3 times it, but three or four times off against films of AlN and GaN, and other entries were rougher."}, "notes": ["r is in Voigt's notation, with x along a, y along b and z normal to both. Symmetry gives the entries that aren't listed, and all change sign in the inverted crystal.", "Each largest value is over all polarisations of the light and directions of the field. The field's sense, which isn't given, is the one that makes r positive, and its parts' signs follow that.", "A field E changes the refractive index n by −n³rE/2.", "Copper's filled 3d levels lie too high in r²SCAN, which often makes the gap far too narrow, so the electrons' response may be several times too large.", "The electrons' and the ions' parts are given for the six largest entries only.", "The remaining notes are on the crystal's structure and ground state.", "r²SCAN puts Cu's and Ag's filled d levels too high, so such a compound's gap is typically 0.6 to 1.1 eV too narrow, and can close."], "structure": {"cell": {"a": 7.73, "b": 7.718, "c": 6.441, "beta": 126.28}, "sites": [["Cu", "4b", 0, 0.236, 0], ["Mg", "2a", 0.4921, 0, 0.4727], ["Si", "2a", 0.9837, 0, 0.4826], ["Se", "2a", 0.3494, 0, 0.746], ["S", "2a", 0.8867, 0, 0.7336], ["S", "4b", 0.3639, 0.2769, 0.234]], "relaxed_in": "r²SCAN", "starting_structure": "a calculated one from the Open Quantum Materials Database"}, "values": {"largest_r_pm_per_V": 0.91, "largest_n3r_pm_per_V": 15.2, "largest_n3r_over_the_permittivity_along_the_field_pm_per_V": 1.77, "of_the_largest_r": {"light_polarised": "at θ = 45° from z and φ = 0° from x", "field": "at θ = 64° from z and φ = 0° from x", "electrons_part_pm_per_V": 0.45, "ions_part_pm_per_V": 0.46, "clamped_permittivity_along_the_field": 8.57, "vibrations_that_give_most": [{"frequency_cm-1": 274, "part_pm_per_V": 0.59, "kinetic_energy": "68% on S, 14% on Cu and 12% on Se"}, {"frequency_cm-1": 251, "part_pm_per_V": 0.44, "kinetic_energy": "39% on S, 36% on Mg and 23% on Se"}, {"frequency_cm-1": 358, "part_pm_per_V": -0.28, "kinetic_energy": "66% on S and 26% on Mg"}]}, "r_pm_per_V": {"r42": 0.84, "r51": -0.68, "r13": -0.23, "r33": -0.22, "r23": 0.21, "r53": -0.18, "r31": -0.15, "r11": -0.13, "r62": -0.11, "r21": 0.03}, "electrons_parts_pm_per_V": {"r42": 0.21, "r51": -0.24, "r13": -0.25, "r33": -0.34, "r23": 0.23, "r53": -0.11}, "ions_parts_pm_per_V": {"r42": 0.63, "r51": -0.44, "r13": 0.02, "r33": 0.12, "r23": -0.01, "r53": -0.07}, "refractive_indices_for_light_polarised": {"along b": 2.473, "at θ = 80° from z and φ = 180° from x": 2.492, "at θ = 10° from z and φ = 0° from x": 2.583}}, "ground_state": {"method": "r²SCAN", "program": "dft", "energy_above_hull_meV_per_atom": 15, "magnetic_order": "none"}, "notes_on_the_results": {"notes": ["The electrons' response keeps r²SCAN's own gap, which is about 1.9 eV on its k-mesh, though a mesh can miss the band edges. The cell is clamped, as above its acoustic resonances, so the part that a piezoelectric strain adds is left out.", "The product n³r is largest for about the same light and field as r.", "The ratio of n³r to the clamped permittivity along the field is largest for about the same light and field as r.", "The structure was relaxed with older ones. The vibrations and the Born charges have the older ones too."]}, "run_times": {"this_property": ["r²SCAN DFPT Γ-point phonons, permittivity and Born charges with their ground state (8 atoms, 100 k-points, further k-points of its own for the field's response): 38 s on 16 vCPUs (AMD EPYC).", "r²SCAN DFPT Raman tensors and χ⁽²⁾ with their ground state (8 atoms, 100 k-points, further k-points of its own for the field's response): 6.8 min on 16 vCPUs (Intel Xeon).", "Together these used 2.0 vCPU-hours."]}}